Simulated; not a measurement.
{"formula": "ZnIn2SnF6", "space_group": "R-3", "property": "large polarons", "method": {"name": "r²SCAN, by Fröhlich's model and Feynman's solution of it, from the band masses, the Born charges and the vibrations at Γ", "program": "dft", "known_error": "In our tests on six simple semiconductors and halides, the electrons' coupling lay within 20% of the value that follows from measurements in five (listed by Devreese, arXiv:cond-mat/0004497) and was half of it in CuCl (whose measured phonon we took from memory), and holes, edges of d or f bands and compounds of Pb, Bi or Po weren't tested."}, "notes": ["The values leave out spin–orbit coupling.", "The remaining notes are on the crystal's structure and ground state.", "The gap of a halide in r²SCAN is typically 25 to 35% too narrow, by our tests."], "structure": {"cell": {"a": 6.589, "c": 12.777}, "sites": [["Zn", "3a", 0, 0, 0], ["In", "6c", 0, 0, 0.2426], ["Sn", "3b", 0, 0, 0.5], ["F", "18f", 0.0506, 0.2561, 0.1046]], "relaxed_in": "r²SCAN", "starting_structure": "a calculated one from the Alexandria database"}, "values": {"electron_frohlich_coupling": null, "electron_polaron_binding_meV": null, "electron_polaron_mass_m_e": null, "hole_frohlich_coupling": null, "hole_polaron_binding_meV": null, "hole_polaron_mass_m_e": null, "mean_longitudinal_polar_phonon_meV": null}, "ground_state": {"method": "r²SCAN", "program": "dft", "energy_above_hull_meV_per_atom": 113, "magnetic_order": "none"}, "notes_on_the_results": {"notes": ["A vibration at Γ is too near zero to tell whether the crystal would distort. It lies at 26i cm⁻¹, and its kinetic energy is 50% F, 19% Sn, 15% Zn and 15% In. The model can't be solved with that vibration. ε∞, which doesn't depend on the vibrations, is 4.98."]}, "run_times": {"this_property": ["r²SCAN DFPT Γ-point phonons, permittivity and Born charges with their ground state (10 atoms, 80 k-points, further k-points of its own for the field's response): 31 s on 16 vCPUs (Intel Xeon).", "r²SCAN DFPT Γ-point phonons with their ground state (10 atoms, 400 k-points): 82 s on 16 vCPUs (Intel Xeon).", "r²SCAN single point with band energies (10 atoms, 4×4×4 k-mesh, bands at 393 k-points): 21 s on 16 vCPUs (Intel Xeon).", "r²SCAN single point with band energies, 3 runs (10 atoms, 4×4×4 k-mesh): from 6 s (bands at 19 k-points) to 13 s (bands at 133 k-points) on 4 vCPUs (Intel Xeon), summing to 26 s.", "Together these used 37 vCPU-minutes."]}}